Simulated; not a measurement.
{"formula": "La2PdCu2", "space_group": "C2/m", "property": "electric field gradients and quadrupole couplings", "method": {"name": "r²SCAN", "program": "our DFT code", "known_error": "In our tests on 74 crystals, 83 quadrupole couplings of various elements lay typically 10% from the measured ones, and within 25% four times in five, though small ones can be far off."}, "notes": ["The gradients are for atoms at rest. Vzz is the tensor's principal value of largest size. A coupling is the size of eQVzz/h, for the isotope's tabulated quadrupole moment Q (Stone, IAEA, INDC(NDS)-0833, 2021). A site's number counts its element's sites in the structure's order.", "The gradient at Pd is what is left of large parts that cancel. In our repeats of gradients over 0.3 × 10²¹ V/m² that passed our other checks, our DFT code's and VASP's sizes differed by over a quarter at 3 of 36 sites of Pd and 12 of 55 of Pt."], "caution": "Some of these results are doubtful; see the notes after them.", "structure": {"cell": {"a": 10.752, "b": 4.177, "c": 11.597, "beta": 117.19}, "sites": [["La", "4i", 0.0522, 0, 0.3596], ["La", "4i", 0.1974, 0, 0.114], ["Pd", "4i", 0.2698, 0, 0.6833], ["Cu", "4i", 0.3768, 0, 0.4241], ["Cu", "4i", 0.4854, 0, 0.1069]], "relaxed_in": "r²SCAN", "starting_structure": "a calculated one from the Alexandria database"}, "values": {"sites": {"La1": {"Vzz_1e21_V_per_m2": -1.47, "asymmetry": 0.48, "isotope": "139La", "quadrupole_coupling_size_MHz": 7.34, "highest_NQR_line_MHz": 1.54}, "La2": {"Vzz_1e21_V_per_m2": 6.01, "asymmetry": 0.45, "isotope": "139La", "quadrupole_coupling_size_MHz": 29.9, "highest_NQR_line_MHz": 6.27}, "Pd": {"Vzz_1e21_V_per_m2": -11.2, "asymmetry": 0.81, "isotope": "105Pd", "quadrupole_coupling_size_MHz": 179, "highest_NQR_line_MHz": 48.9}, "Cu1": {"Vzz_1e21_V_per_m2": 6.44, "asymmetry": 0.42, "Vzz_axis": "at 89° to its shortest bond (to Cu)", "isotope": "63Cu", "quadrupole_coupling_size_MHz": 34.3, "highest_NQR_line_MHz": 17.6}, "Cu2": {"Vzz_1e21_V_per_m2": -4.98, "asymmetry": 0.1, "Vzz_axis": "at 35° to its shortest bond (to Cu)", "isotope": "63Cu", "quadrupole_coupling_size_MHz": 26.5, "highest_NQR_line_MHz": 13.3}}}, "ground_state": {"method": "r²SCAN", "program": "our DFT code", "energy_above_hull_meV_per_atom": 42, "magnetic_order": "none"}, "notes_on_the_results": {"notes": ["By Löwdin's projections, Cu1's d orbitals hold 9.73 electrons, and dxy + dx²−y² − (dxz + dyz)/2 − dz² is 0.00, with z along the axis of Vzz; Cu2's d orbitals hold 9.71 electrons, and dxy + dx²−y² − (dxz + dyz)/2 − dz² is −0.01, with z along the axis of Vzz. These counts move charge from anions to cations, so they compare only between sites with like neighbours, and to about 0.03 electron. A positive imbalance makes Vzz more positive, but uneven p orbitals, which aren't counted, often outweigh it.", "At La1, La2 and Pd, a coarser mesh of k-points may change the gradient by up to a quarter, or by 0.04 × 10²¹ V/m² where it is small.", "Where the asymmetry is near 1, Vzz's sign and axis say little."]}, "run_times": {"this_property": ["Our DFT code, r²SCAN single point with electric field gradients, 2 runs (10 atoms): 41 s (960 k-points) and 59 s (1,920 k-points) on 16 vCPUs (AMD EPYC).", "Our DFT code, r²SCAN single point (10 atoms, 450 k-points): 28 s on 16 vCPUs (AMD EPYC).", "Together these used 34 vCPU-minutes."]}}